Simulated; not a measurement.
{"formula": "BaAgAlF6", "space_group": "P312", "property": "elastic stiffness", "method": {"name": "r²SCAN, from the stresses under strains of about 1% with the atoms relaxed, at 0 K", "program": "dft", "known_error": "In our tests of r²SCAN on semiconductors and insulators without moments, the bulk modulus was typically 6% from the measured one (167 crystals), and the shear modulus 4%, mostly too high (57)."}, "notes": ["The constants are the independent ones, in Voigt's notation, with x along a and y in the plane of a and b.", "The first three moduli are a polycrystal's, as Hill's means of Reuss's and Voigt's bounds, and they give the sound speeds and the Debye temperature. The hydrostatic bulk modulus is a single crystal's, in the limit of zero pressure. The minimum conductivity is Cahill's estimate of what vibrations alone would carry in the same solid fully disordered, at high temperature, and isn't the crystal's.", "An elastically stable crystal can still have unstable vibrations.", "The remaining notes are on the crystal's structure and ground state.", "r²SCAN puts Cu's and Ag's filled d levels too high, so such a compound's gap is typically 1 to 2 eV too narrow, and can close."], "caution": "Some of these results are doubtful; see the notes after them.", "values": {"bulk_modulus_GPa": 57.6, "shear_modulus_GPa": 14.0, "young_modulus_GPa": 38.9, "poisson_ratio": 0.39, "elastically_stable": true, "elastic_constants_GPa": {"C11": 90.1, "C12": 73.9, "C13": 42.5, "C33": 57.7, "C44": 25.4, "C15": 5.9}, "density_g_per_cm3": 4.39, "hydrostatic_bulk_modulus_GPa": 53.4, "bulk_modulus_bounds_GPa": [53.4, 61.7], "shear_modulus_bounds_GPa": [11.0, 17.0], "universal_anisotropy_index": 2.9, "bulk_over_shear_modulus": 4.1, "young_moduli_along_x_y_z_GPa": [23.8, 23.8, 35.7], "linear_compressibilities_along_x_y_z_per_TPa": [2.6, 2.6, 13.5], "longitudinal_sound_speed_km_per_s": 4.17, "transverse_sound_speed_km_per_s": 1.79, "mean_sound_speed_km_per_s": 2.02, "debye_temperature_K": 238, "minimum_lattice_thermal_conductivity_W_per_m_K": 0.67}, "structure": {"cell": {"a": 5.731, "c": 5.139}, "sites": [["Ag", "1a", 0, 0, 0], ["Ba", "1d", "1/3", "2/3", 0.5], ["Al", "1e", "2/3", "1/3", 0], ["F", "6l", 0.4097, 0.0717, 0.7964]], "relaxed_in": "r²SCAN", "starting_structure": "a calculated one from the Alexandria database"}, "ground_state": {"method": "r²SCAN", "program": "dft", "energy_above_hull_meV_per_atom": 62, "magnetic_order": "none"}, "notes_on_the_results": {"notes": ["The crystal is so anisotropic that its polycrystal's shear modulus, and what follows from that, is only a rough guide."]}, "run_times": {"this_property": ["r²SCAN relaxation in a fixed cell for the elastic constants, 4 runs (9 atoms, 150 k-points, 5 steps): 15 to 16 s each on 16 vCPUs (AMD EPYC), summing to 62 s.", "r²SCAN relaxation in a fixed cell for the elastic constants (9 atoms, 150 k-points, 1 step): 10 s on 4 vCPUs (AMD EPYC).", "Together these used 17 vCPU-minutes."]}}